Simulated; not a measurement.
{"formula": "Na2NiS2", "space_group": "Cmc2_1", "property": "band gap", "method": {"name": "HSE06, without phonons or spin–orbit coupling, but for the values that name the coupling", "program": "dft", "known_error": "In our tests on eight compounds of Cr, Fe, Co or Ni without moments, HSE06's gap was always wider than the measured one, by 0.5 to 2.3 eV, about as much as it lay above plain r²SCAN's."}, "notes": ["HSE06's band edges were sought on its k-mesh, at points where the ground state's bands lie at or near their edges, and where its own levels pointed to a narrower gap. So a place that symmetry doesn't fix is usually taken from those bands, and is only rough.", "Coordinates of k are in the reciprocal axes of the conventional cell."], "values": {"band_gap_eV": 2.4, "gap_type": "indirect", "valence_top_at": "zone-boundary point k = (0, 1, 0)", "conduction_bottom_at": "near k = (0.25, 0.04, 0.02)", "least_direct_gap_eV": 2.92, "least_direct_gap_at": "near k = (0.17, 1, 0)", "band_gap_with_spin_orbit_eV": 2.39}, "structure": {"cell": {"a": 3.35, "b": 10.328, "c": 10.736}, "sites": [["Na", "4a", 0, 0.0706, 0], ["Na", "4a", 0, 0.3275, 0.208], ["Ni", "4a", 0, 0.3682, 0.871], ["S", "4a", 0, 0.05, 0.2603], ["S", "4a", 0, 0.2124, 0.4828]], "relaxed_in": "r²SCAN", "starting_structure": "a calculated one from the Open Quantum Materials Database"}, "ground_state": {"method": "r²SCAN", "program": "dft", "energy_above_hull_meV_per_atom": 0, "band_gap_eV": 0.91, "magnetic_order": "none"}, "notes_on_the_results": {"notes": ["The gap with spin–orbit coupling is HSE06's, less the 0.01 eV that the coupling takes from the gap in r²SCAN on this structure."]}, "run_times": {"this_property": ["HSE06 single point with band energies (10 atoms, 96 k-points, bands at 3 k-points): 28 s on 16 vCPUs (AMD EPYC).", "r²SCAN+SOC single point with band energies (10 atoms, 80 k-points, with a search for the band edges over many further k-points): 26 s on 16 vCPUs (AMD EPYC).", "Together these used 14 vCPU-minutes.", "Of these, the runs added for a study of the band edges with spin–orbit coupling (methods run: r²SCAN+SOC) used 6.9 vCPU-minutes.", "A calculation may also rest on runs that weren't added for it."]}}